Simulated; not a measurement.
{"formula": "Na3Y(CO3)3", "space_group": "Ama2", "property": "Pockels effect", "method": {"name": "r²SCAN perturbation theory for χ⁽²⁾, the Raman tensors, the Born charges and the vibrations at Γ, in a clamped cell at 0 K and at low optical frequency", "program": "The DFT code, with our own scripts for combining those by Veithen, Gonze and Ghosez's formula", "known_error": "In our tests on ten bulk crystals with gaps over 1.5 eV in r²SCAN, a main entry was typically 16% from the measured one and 0.6 to 1.3 times it, but three or four times off against films of AlN and GaN, and other entries were rougher."}, "notes": ["r is in Voigt's notation, with x, y and z along a, b and c. Symmetry gives the entries that aren't listed, and all change sign in the inverted crystal.", "Each largest value is over all polarisations of the light and directions of the field. The field's sense, which isn't given, is the one that makes r positive, and its parts' signs follow that.", "A field E changes the refractive index n by −n³rE/2.", "The remaining notes are on the crystal's structure and ground state.", "The gap in r²SCAN is typically 20 to 30% too narrow, by our tests."], "structure": {"cell": {"a": 9.85, "b": 10.883, "c": 7.03}, "sites": [["Na", "4a", 0, 0, 0], ["Na", "4b", 0.25, 0.0189, 0.3154], ["Na", "4b", 0.25, 0.2967, 0.4292], ["Y", "4b", 0.25, 0.2281, 0.9279], ["C", "4b", 0.25, 0.0129, 0.7019], ["C", "8c", 0.0016, 0.293, 0.7553], ["O", "4b", 0.25, 0.0116, 0.888], ["O", "4b", 0.25, 0.1183, 0.6208], ["O", "4b", 0.25, 0.4126, 0.1079], ["O", "8c", 0.0135, 0.191, 0.8434], ["O", "8c", 0.1099, 0.3586, 0.732], ["O", "8c", 0.1139, 0.1686, 0.1957]], "relaxed_in": "r²SCAN", "starting_structure": "a measured one from the Crystallography Open Database"}, "values": {"largest_r_pm_per_V": 3.28, "largest_n3r_pm_per_V": 12.3, "largest_n3r_over_the_permittivity_along_the_field_pm_per_V": 1.8, "of_the_largest_r": {"light_polarised": "along c", "field": "along c", "electrons_part_pm_per_V": 0.87, "ions_part_pm_per_V": 2.41, "clamped_permittivity_along_the_field": 6.8, "vibrations_that_give_most": [{"frequency_cm-1": 201, "part_pm_per_V": 0.97, "kinetic_energy": "38% on O, 30% on Y and 27% on Na"}, {"frequency_cm-1": 275, "part_pm_per_V": 0.59, "kinetic_energy": "68% on O and 18% on Na"}, {"frequency_cm-1": 142, "part_pm_per_V": 0.49, "kinetic_energy": "71% on Na and 18% on O"}]}, "r_pm_per_V": {"r33": -3.28, "r13": 0.56, "r51": 0.54, "r42": -0.36, "r23": -0.34}, "electrons_parts_pm_per_V": {"r33": -0.87, "r13": 0.6, "r51": 0.64, "r42": 0.17, "r23": 0.16}, "ions_parts_pm_per_V": {"r33": -2.41, "r13": -0.04, "r51": -0.1, "r42": -0.53, "r23": -0.51}, "refractive_indices_for_light_polarised": {"along a": 1.599, "along b": 1.592, "along c": 1.552}}, "ground_state": {"method": "r²SCAN", "program": "dft", "energy_above_hull_meV_per_atom": 0, "magnetic_order": "none"}, "notes_on_the_results": {"notes": ["The electrons' response keeps r²SCAN's own gap, which is about 5.7 eV on its k-mesh, though a mesh can miss the band edges. The cell is clamped, as above its acoustic resonances, so the part that a piezoelectric strain adds is left out.", "The product n³r is largest for about the same light and field as r.", "The ratio of n³r to the clamped permittivity along the field is largest for about the same light and field as r."]}, "run_times": {"this_property": ["r²SCAN DFPT Raman tensors and χ⁽²⁾ with their ground state (32 atoms, 18 k-points, further k-points of its own for the field's response): 39 s on 16 vCPUs (AMD EPYC).", "r²SCAN DFPT Γ-point phonons, permittivity and Born charges with their ground state (32 atoms, 32 k-points, further k-points of its own for the field's response): 66 s on 16 vCPUs (AMD EPYC).", "Together these used 28 vCPU-minutes."]}}